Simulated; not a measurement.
{"step": "RhCp(CO)* → Rh(CO)* + (Cp)*", "abbreviations": {"Cp": "cyclopentadienyl, C5H5"}, "face": "Rh(111)", "about": "Part of a network of reactions for the thermal atomic layer deposition of Rh on itself. The slab was cut from the crystal at rev-vdW-DF2's lattice (a = 3.811 Å), and is 6.6 Å thick, with its lowest 50% of atoms held. In rev-vdW-DF2's tests of this slab with Cl, CO and an adatom, a finer k-mesh than the energies' moved an energy of adsorption by up to 0.01 eV (0.6%), a wider cell (where the site was the same) by 0.04 eV (2.1%), and more held layers by 0.06 eV (3.0%), where the percentages are of those energies' mean size. The clean slab has no moment in rev-vdW-DF2, but r²SCAN+rVV10 has a magnetic state that is 3 meV an atom lower, which isn't used.", "method": "Plane-wave PAW DFT in our DFT code. rev-vdW-DF2 made the structures and vibrations, from starts that learned potentials proposed, and r²SCAN+rVV10, optB88-vdW and RPBE are single points on those structures. optB88-vdW is close kin to rev-vdW-DF2, so their agreement shows little, and RPBE has no dispersion, so it binds large fragments too weakly. A star marks what is adsorbed. Each fragment is alone in its cell on a clean face, where a film that grows is crowded and rough. Energies are electronic, with no zero-point energy unless they say so. The slab is Rh64, with its lowest 32 atoms held, in a cell of 1.01 nm² by 25 Å, with a dipole correction. Its k-mesh is 2×2 shifted for structures and 3×3 shifted for energies, which are extrapolated from a Gaussian smearing of 0.2 eV. Each energy had a search for lower electronic states. rev-vdW-DF2's also tested for a magnet, and the other methods have spin only where it found one. Wavenumbers are with the slab held still, so by the reduced mass the stretch of a bond to one of its atoms is too low, by up to about half where that atom is much the lighter. Reactants and products are each at their lowest found, and apart, from runs that aren't among those timed here. Atoms count as bonded within 1.22 times the sum of their covalent radii plus 0.1 Å, and hollows of different stacking aren't told apart.", "search": "The learned potential PET-MAD began 32 scans, and refined the lowest, which it also tried at 24 other places. Another learned potential climbed from 32 copies of the lowest tops. DFT tried 2 of the lowest paths, and a lower one may exist. Moves between sites and conformers are taken to be faster than the step. One calculator jumped between all these structures, which is the likely cause of any warning on its trajectory's energy.", "known_errors": ["Against 15 barriers of small molecules on Ru, Rh, Ir and NiAl, derived from measurements (three are those of functionals that match molecular beams, one of them RPBE), the mean absolute error was 0.41 eV (46% of the mean size) in rev-vdW-DF2, 0.50 (55%) in r²SCAN+rVV10, 0.35 (39%) in optB88-vdW and 0.16 (18%) in RPBE. On average rev-vdW-DF2 put the 7 from the gas 0.56 eV (77%) too low, the 5 splittings on the surface 0.29 eV (31%) too low and the 3 recombinations 0.28 eV (22%) too high. In rev-vdW-DF2, 29 differences between them of over 0.2 eV (0.87 on average) were 58% off, and 86% had the right sign. So rev-vdW-DF2 missed our pass mark (0.2 eV and 25%, with differences under 50% off and 85% right in sign). RPBE met it. Trends between faces are barely tested. No measured case had a halogen, a precursor or a large ligand, or was on Mo or a silicide.", "In all 26 whole reactions that were checked against tabulated enthalpies (of metal halides, carbonyls and RuO₄), all four methods put the way from the gaseous precursor to the film too far uphill, by a mean 1.6 to 1.9 eV a molecule (47% to 57% of the mean size). Their spread doesn't show this error, and how it's shared among the steps is unknown.", "A random 162 steps were searched again on PET-MAD alone, about three times as hard and from another seed. In rev-vdW-DF2 its top was over 0.1 eV lower (about 14% of a typical barrier) in 24, and that much higher in 11. Only 10 of the lower ones were converged saddles that lead to the products, and those were at most 0.5 eV lower.", "As a test of the program alone, VASP made r²SCAN+rVV10 single points on the same structures for 1099 steps of smaller fragments without spin. Its barriers differed from our DFT code's by a mean 0.004 eV (0.6% of their mean size), and by at most 0.03."], "outcome": "The top is a saddle that was converged on DFT's forces, with a negative curvature along its mode. DFT relaxations from its two sides gave the structures before and after it. Those could stop at 0.05 eV/Å, so either may be a shelf and no true minimum. It's the highest point of a path of several stages, not all of which DFT followed. The reactants are still whole on both sides of this saddle, so it only changes how they're bound. ", "top_above_the_reactants_eV": {"rev-vdW-DF2": 0.7, "r²SCAN+rVV10": 0.82, "optB88-vdW": 0.61, "RPBE": 0.36, "range": "0.46 eV, 74% of their mean size (0.21 eV without RPBE)"}, "reaction_energy_eV": {"rev-vdW-DF2": -0.08, "r²SCAN+rVV10": -0.05, "optB88-vdW": -0.09, "RPBE": -0.21, "range": "0.16 eV, 149% of their mean size (0.04 eV without RPBE)", "signs": "agree"}, "rates": {"about": "By transition-state theory, at kT/h over the highest in free energy of the top and the two sides, with no tunnelling, diffusion or count of equivalent paths. Where two fragments meet, a constant is per site, and is to be multiplied by both coverages. The adsorbate's atoms vibrate harmonically on a rigid slab, with imaginary modes and those under 50 cm⁻¹ raised to that, which understates the entropy of what is loosely bound.", "°C": [200, 300, 400], "forward": {"rev-vdW-DF2_zero_point_change_to_the_top_eV": 0.0, "rev-vdW-DF2_prefactor_over_the_top_at_300_°C_per_s": "1.6e+13", "log10_rate_constant_per_s": {"rev-vdW-DF2": [5.7, 7.0, 8.0], "r²SCAN+rVV10": [4.4, 6.0, 7.1], "optB88-vdW": [6.6, 7.8, 8.6], "RPBE": [9.3, 10.0, 10.5], "range": [4.9, 4.0, 3.4], "range_without_RPBE": [2.2, 1.8, 1.5]}}, "backward": {"rev-vdW-DF2_zero_point_change_to_the_top_eV": -0.03, "rev-vdW-DF2_prefactor_over_the_top_at_300_°C_per_s": "1.0e+13", "log10_rate_constant_per_s": {"rev-vdW-DF2": [5.0, 6.4, 7.5], "r²SCAN+rVV10": [4.0, 5.6, 6.8], "optB88-vdW": [5.8, 7.1, 8.0], "RPBE": [7.1, 8.2, 8.9], "range": [3.1, 2.6, 2.1], "range_without_RPBE": [1.8, 1.5, 1.2]}}}, "in_rev-vdW-DF2": {"apart": {"RhCp(CO)*": "Rh to 3 Rh; C to 1 Rh (×6)", "Rh(CO)*": "Rh to 3 Rh; C to 1 Rh", "(Cp)*": "C to 1 Rh (×5)"}, "along_the_path": {"before": {"eV_against_the_top_on_the_structures_mesh": -0.57, "parting_Rh1–C8_Å": 2.25, "bonded": "Rh to 3 Rh; C to 1 Rh"}, "top": {"eV_against_the_top_on_the_structures_mesh": 0.0, "parting_Rh1–C8_Å": 2.14, "bonded": "Rh to 4 Rh; C to 1 Rh (×2)"}, "after": {"eV_against_the_top_on_the_structures_mesh": -0.47, "parting_Rh1–C8_Å": 2.24, "bonded": "Rh to 3 Rh; C to 2 Rh; C to 1 Rh (×3)"}}, "at_the_top": {"bonds_to_the_slab_Å": {"Rh1–Rh(s)": [2.47, 2.52, 2.74, 3.08], "C4–Rh(s)": [2.25], "C12–Rh(s)": [2.01]}, "own_bonds_Å": {"C2–C4": 1.45, "Rh1–C6": 2.23, "C4–C6": 1.47, "Rh1–C8": 2.14, "C6–C8": 1.43, "Rh1–C10": 2.41, "C2–C10": 1.42, "C8–C10": 1.44, "Rh1–C12": 1.97, "C12–O13": 1.18}, "bader_charge_e": -0.09, "bader_charges_e": {"Rh1": 0.28, "C2": -0.08, "C4": -0.11, "C6": -0.1, "C8": -0.1, "C10": -0.07, "C12": 0.82, "O13": -1.1}, "work_function_eV": {"clean": 5.43, "with_it": 4.8}, "d_band_centre_of_the_bonded_atoms_when_clean_eV": -1.77, "largest_move_of_a_slab_atom_Å": 0.23, "wavenumbers_cm-1": "71i 44 69 80 102 119 152 170 210 273 342 387 412 425 548 569 681 689 768 785 790 840 863 948 951 1015 1029 1054 1212 1260 1301 1357 1374 1791 2975 2986 3123 3133 3141", "structure_Å": "Rh1 0.00 0.00 1.97; C2 1.21 2.48 2.58; H3 1.31 3.55 2.35; C4 2.25 1.48 2.40; H5 3.31 1.76 2.36; C6 1.83 0.32 3.20; H7 2.47 -0.54 3.40; C8 0.63 0.65 3.91; H9 0.17 0.10 4.72; C10 0.18 1.93 3.40; H11 -0.72 2.45 3.70; C12 -1.63 -1.07 2.23; O13 -2.23 -1.52 3.15; Rh(s) -1.79 -1.13 0.23; Rh(s) 0.96 -1.25 -0.01; Rh(s) -0.53 1.30 -0.06; Rh(s) 2.21 1.17 0.17"}}, "notes_on_the_results": {"doubts": ["RhCp(CO)* has a ring that lies on the slab, and holds its Rh by only one carbon, so it's well on the way to splitting."]}, "run_times": ["a search for a fragment's poses with the learned potential PET-MAD (77 atoms): 343 s on 16 vCPUs (AMD EPYC).", "a search for a step's saddles with the learned potential PET-MAD, 2 runs (77 atoms): 1,292 to 1,493 s each on 16 vCPUs (AMD EPYC).", "rev-vdW-DF2 search for a saddle and its ends in our DFT code, with the learned potential PET-MAD choosing the steps, 3 runs (77 atoms): 465 to 980 s each on 16 vCPUs (AMD EPYC).", "rev-vdW-DF2 relaxation of a slab in our DFT code (64 atoms): 27 s on 16 vCPUs (AMD EPYC).", "rev-vdW-DF2 single point on a slab in our DFT code, with a search for lower electronic states, 3 runs (64 to 77 atoms): 18 to 247 s each on 16 vCPUs (AMD EPYC).", "r²SCAN+rVV10 single point on a slab in our DFT code, with a search for lower electronic states, 2 runs (64 to 77 atoms): 101 to 116 s each on 16 vCPUs (AMD EPYC).", "optB88-vdW single point on a slab in our DFT code, with a search for lower electronic states, 2 runs (64 to 77 atoms): 40 to 46 s each on 16 vCPUs (AMD EPYC).", "RPBE single point on a slab in our DFT code, with a search for lower electronic states, 2 runs (64 to 77 atoms): 29 to 42 s each on 16 vCPUs (AMD EPYC).", "searches for saddles and their ends with a learned potential, and not DFT (77 atoms): 26 s on one shared H100.", "rev-vdW-DF2 force constants of an adsorbate by finite differences in our DFT code, 3 runs (77 atoms): 274 to 362 s each on 16 vCPUs (AMD EPYC)."]}